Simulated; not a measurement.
{"series": "Ru adatoms on Pt(111), with a quarter monolayer of an adsorbate", "what_changes": "the adsorbate", "about": "These values are gathered from the members' own records, and the series may have further members that aren't given here. A pair of members is compared in the methods that have both. The methods disagree on it if two put it in opposite orders, each by more than any stated margin, and it's otherwise too close to tell if one is within that margin. Signs are counted likewise. A percentage is null where the mean size is within the margin. Agreement between methods doesn't show that they're right.", "quantities": [{"quantity": "barrier for hopping, in the easiest direction, in eV", "methods_and_checks": [{"for": ["none"], "about": "Plane-wave PAW in the DFT code. Sites and paths were searched on a learned potential that was corrected to each member's first method, and were converged in every semilocal one, while any hybrid's values are single points. A barrier for hopping is the highest saddle on the lowest route that was found from the adatom's lowest site to a copy of it, less that site's energy. On flat faces, mostly of metals, r²SCAN+rVV10's barriers have a median error of 26% against 87 measurements, which misses our mark of 20%."}, {"for": ["C", "S"], "about": "Plane-wave PAW in the DFT code. Sites and paths were searched on a learned potential that was corrected to each member's first method, and were converged in every semilocal one, while any hybrid's values are single points. A barrier for hopping is the highest saddle on the lowest route that was found from the adatom's lowest site to a copy of it, less that site's energy. On flat faces, mostly of metals, r²SCAN+rVV10's barriers have a median error of 26% against 87 measurements, which misses our mark of 20%. No strained, capped, alloyed or partly covered metal was among them."}], "members": [{"member": "none", "note": "Its own record lists a doubt.", "r²SCAN+rVV10": 0.251, "PBEsol": 0.269, "RPBE": 0.246}, {"member": "C", "note": "Its own record lists a doubt.", "r²SCAN+rVV10": 1.207, "PBEsol": 1.613, "RPBE": 1.108}, {"member": "S", "note": "Its own record lists a doubt.", "PBEsol": 0.739, "RPBE": 0.451}], "agreement": {"margin": 0.02, "all methods": {"on_each_member's_sign": {"agree": 3, "disagree": 0}, "on_each_pair's_order": {"agree": 3, "disagree": 0}}, "RPBE against PBEsol": {"on_each_member's_sign": {"agree": 3, "disagree": 0}, "on_each_pair's_order": {"agree": 3, "disagree": 0}, "mean_difference": -0.272, "mean_absolute_difference_as_percent_of_the_mean_size": 31.1, "mean_absolute_difference_in_changes_between_members_as_percent_of_their_mean_size": 35.9}, "r²SCAN+rVV10 against PBEsol": {"on_each_member's_sign": {"agree": 2, "disagree": 0}, "on_each_pair's_order": {"agree": 1, "disagree": 0}, "mean_difference": -0.212, "mean_absolute_difference_as_percent_of_the_mean_size": 22.5, "mean_absolute_difference_in_changes_between_members_as_percent_of_their_mean_size": 28.9}}}, {"quantity": "adsorption energy, in eV", "methods_and_checks": ["Plane-wave PAW in the DFT code. Sites and paths were searched on a learned potential that was corrected to each member's first method, and were converged in every semilocal one, while any hybrid's values are single points. An adsorption energy is from the clean slab and the free atom, and is negative where the atom binds. Against 26 measured adsorption energies of metal atoms, nearly all on metals, r²SCAN+rVV10's median error is 26% (0.53 eV; always guessing the measured median gives 15%), and it binds too strongly in 21. That misses our mark of 10%."], "members": [{"member": "none", "note": "Its own record lists a doubt.", "r²SCAN+rVV10": -4.816, "PBEsol": -5.271, "RPBE": -4.066}, {"member": "C", "note": "Its own record lists a doubt.", "r²SCAN+rVV10": -5.385, "PBEsol": -6.458, "RPBE": -4.777}, {"member": "N", "note": "Its own record lists a doubt, and the adatom is only metastable on the surface.", "r²SCAN+rVV10": -4.74, "PBEsol": -5.646, "RPBE": -4.392}, {"member": "O", "note": "Its own record lists a doubt, and the adatom is only metastable on the surface. A rearranged structure has an adsorption energy of -6.51 eV in r²SCAN+rVV10.", "r²SCAN+rVV10": -4.94, "PBEsol": -5.734}, {"member": "S", "note": "Its own record lists a doubt.", "r²SCAN+rVV10": -4.246, "PBEsol": -5.287, "RPBE": -3.686}, {"member": "Cl", "note": "Its own record lists a doubt, and the adatom is only metastable on the surface.", "PBEsol": -6.915, "r²SCAN+rVV10": -6.112}, {"member": "I", "note": "Its own record lists a doubt, and the adatom is only metastable on the surface. A rearranged structure has an adsorption energy of -6.37 eV in PBEsol.", "PBEsol": -6.032, "r²SCAN+rVV10": -5.398, "RPBE": -4.699}], "agreement": {"margin": 0.02, "all methods": {"on_each_member's_sign": {"agree": 7, "disagree": 0}, "on_each_pair's_order": {"agree": 18, "disagree": 1, "too_close_to_tell": 2}}, "PBEsol against r²SCAN+rVV10": {"on_each_member's_sign": {"agree": 7, "disagree": 0}, "on_each_pair's_order": {"agree": 18, "disagree": 1, "too_close_to_tell": 2}, "mean_difference": -0.815, "mean_absolute_difference_as_percent_of_the_mean_size": 16.0, "mean_absolute_difference_in_changes_between_members_as_percent_of_their_mean_size": 37.2}, "RPBE against r²SCAN+rVV10": {"on_each_member's_sign": {"agree": 5, "disagree": 0}, "on_each_pair's_order": {"agree": 8, "disagree": 1, "too_close_to_tell": 1}, "mean_difference": 0.593, "mean_absolute_difference_as_percent_of_the_mean_size": 12.1, "mean_absolute_difference_in_changes_between_members_as_percent_of_their_mean_size": 32.0}}}]}